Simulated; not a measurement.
{"formula": "Rb2Ag4S3", "space_group": "C2/m", "property": "point defect", "of": {"defect": "interstitial Ag"}, "method": {"name": "HSE06 supercell at one k-point, with the atoms held where r²SCAN left them after a search in PBEsol, and corrected for its size", "program": "VASP 6.6.1, with our DFT code for the band gap and the permittivities, and pydefect 0.10.1 for the correction"}, "notes": ["Where Ag has a partly filled d or f shell, its levels are less sure, since its structures and spins come from semilocal functionals, and a hybrid too can misplace such a shell.", "Only its likeliest places were calculated, so a lower one may have been missed. Only the nearest neighbours are listed, so longer bonds may be left out.", "A shallow level's depth isn't the hybrid's own, since the model takes its mass and permittivity from the study in r²SCAN.", "The remaining notes are on the crystal's structure and ground state.", "r²SCAN puts Cu's and Ag's filled d levels too high, so such a compound's gap is typically 0.6 to 1.1 eV too narrow, and can close."], "caution": "Some of these results are doubtful; see the notes after them.", "structure": {"cell": {"a": 18.093, "b": 4.3, "c": 11.851, "beta": 108.39}, "sites": [["Rb", "4i", 0.1688, 0, 0.3407], ["Rb", "4i", 0.3113, 0, 0.1581], ["Ag", "4i", 0.0841, 0, 0.5833], ["Ag", "4i", 0.0873, 0, 0.0079], ["Ag", "4i", 0.4813, 0, 0.8688], ["Ag", "4i", 0.4882, 0, 0.6258], ["S", "4i", 0.0324, 0, 0.7742], ["S", "4i", 0.347, 0, 0.8929], ["S", "4i", 0.3614, 0, 0.4596]], "relaxed_in": "r²SCAN", "starting_structure": "a calculated one from the Materials Project"}, "values": {"host_band_gap_eV": 0.94, "stable_charges": [1, 0], "further_charges_may_be_stable": true, "transition_levels": [{"charges": "+1/0", "above_valence_band_eV": 0.92, "below_conduction_band_eV": 0.02, "kind": "shallow donor"}]}, "ground_state": {"method": "r²SCAN", "program": "our DFT code", "energy_above_hull_meV_per_atom": 1, "magnetic_order": "none"}, "notes_on_the_results": {"notes": ["Charges from +3 to −1 were calculated, in a supercell of 54 atoms whose images lie 11.1 Å apart. There, at one mean-value k-point, away from Γ, VASP relaxed ten defect structures with PBEsol, and then, with r²SCAN, the best at each charge that the defect held. A relaxation stops, often at its first step in the second functional, once it is predicted to gain under 4 meV more in the first or 8 meV in the second, and that gain is counted. One that runs out of steps may have up to 50 meV left. The size correction (after Kumagai and Oba) uses a static permittivity of 8 to 22 by axis, from our DFT code's perturbation theory with r²SCAN. That functional gives this crystal a direct gap of only 0.44 eV, so the permittivity is a rough one, from a coarse k-mesh that avoids the points of high symmetry.", "VASP then ran HSE06 on two of the defect's structures and on the perfect cell, with the atoms held. Those are the states that were stable in r²SCAN or might become so, with any other spin that lay lowest in PBEsol but that neither of the two could hold, and the hybrid hasn't tested any other charge. The valence-band top is the perfect cell's highest level, moved by r²SCAN's step from its k-point to the true top, and the gap of 0.9 eV is HSE06's by our DFT code.", "The study in r²SCAN has these doubts. At a charge of −1, but for the move of the conduction-band bottom to HSE06's, electrons are bound hardly more deeply than in the perfect crystal, if at all, and may lie on the host. So that charge isn't counted. Whether a charge more negative than +1 is stable isn't known, since that turns on an energy that this method can't give. The hybrid ran only on its structures, so a level beside a charge of −1 isn't settled here either.", "As the Fermi level rises through the gap, the defect's charge goes from +1 to 0. (+1/0) is shallow: no deeper state of its electron was found, and a hydrogen-like model with a calculated band mass of 0.31 free-electron masses binds it by roughly 0.022 eV. No negative state was found to be stable in the gap (though the crossing (+1/−1) lies only 0.07 eV inside the conduction band).", "Counting from the valence-band top, the study from r²SCAN's energies, in the same gap, has (+1/−1) at 0.91 eV. Not all of that study's levels are settled.", "At a charge of +1, it has 3 S at 2.54 to 2.70 Å and 1 Ag at 2.74 Å."], "on_the_method": {"known_error": "This sort of defect wasn't checked systematically, but donors' levels deeper than 0.1 eV were 0.3 eV from measured ones on average, and anion vacancies' 0.5 eV."}}, "run_times": {"this_property": ["Our DFT code, r²SCAN single point (18 atoms, 24 k-points): 15 s on 4 vCPUs (AMD EPYC).", "Our DFT code, HSE06 single point, 2 runs (18 atoms, 60 k-points): 3.3 to 4.1 min each on 32 vCPUs (AMD EPYC).", "Our DFT code, r²SCAN single point with band energies (18 atoms, 60 k-points, bands at 4 k-points): 25 s on 4 vCPUs (AMD EPYC).", "Our DFT code, r²SCAN DFPT permittivity and Born charges with their ground state (18 atoms, 25 k-points): 4.7 min on 16 vCPUs (AMD EPYC).", "Our DFT code, r²SCAN DFPT Γ-point phonons with their ground state (18 atoms, 25 k-points): 23 min on 16 vCPUs (AMD EPYC).", "pydefect, finite-size charge corrections, 12 runs: 2 to 3 s each on 4 vCPUs (AMD EPYC), summing to 29 s.", "Its runs, timed or not, include those on the perfect crystal, and the semilocal search for the defect's structures."]}}